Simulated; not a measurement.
{"formula": "CoO", "space_group": "P6_3mc", "property": "dielectric response", "method": {"name": "r²SCAN+U (U = 2.3 eV on Co) finite displacements for the vibrations and the Born charges, by forces and Berry phases, and HSE06 perturbation theory for the electronic permittivity, at 0 K, in its magnetic order and averaged over that order's domains", "program": "dft", "known_error": "In our tests of this method on magnetic insulators in which HSE06 gave a value, most of them with a U, the electronic permittivity was typically 5% from the measured one (12 crystals, whose mean errors reached 10%), and the static one typically 7% (15, many measured at room temperature, whose mean errors reached 21%)."}, "notes": ["Perturbation theory here doesn't take r²SCAN with spin, so the electronic permittivity is HSE06's, on the same structure.", "The indices and the reflectance, at normal incidence, hold well below the gap and above the vibrations, and the polarisability is by Clausius and Mossotti's relation. A single permittivity is a mean over directions, and the single index and the reflectance follow from the mean electronic permittivity. The principal indices are listed lowest first, and the birefringence is their spread.", "Tensors have x along a and y in the plane of a and b, and a Born tensor is that of the atom at its site's listed position, with a row for each direction of the field.", "The listed frequencies are harmonic, at Γ and transverse, with each degenerate set given once. Stability away from Γ wasn't calculated.", "The static permittivity is for a cell that keeps its shape, so it leaves out any part from a piezoelectric strain.", "The remaining notes are on the crystal's structure and ground state.", "A non-collinear magnetic order, of which none was calculated, may be lower.", "In our tests on oxides, the gap in r²SCAN with a U missed measured ones by 0.5 eV on average, and was about as often too wide as too narrow.", "r²SCAN+U can choose the wrong magnetic order, or give one to a crystal that really has none."], "caution": "Some of these results are doubtful; see the notes after them.", "values": {"static_permittivity": 8.11, "electronic_permittivity": 4.28, "ionic_permittivity": 3.83, "refractive_index": 2.07, "principal_refractive_indices": [2.057, 2.074, 2.074], "birefringence": 0.018, "reflectance_below_the_gap": 0.121, "electronic_polarisability_Å3_per_formula_unit": 2.98, "static_permittivity_tensor": [[8.08, 0, 0], [0, 8.08, 0], [0, 0, 8.17]], "electronic_permittivity_tensor": [[4.3, 0, 0], [0, 4.3, 0], [0, 0, 4.23]], "born_charges_e": [{"site": "Co", "mean": 2.09, "tensor": [[2.09, 0, 0], [0, 2.09, 0], [0, 0, 2.08]]}, {"site": "O", "mean": -2.09, "tensor": [[-2.09, 0, 0], [0, -2.09, 0], [0, 0, -2.08]]}], "infrared_active_frequencies_cm-1": [424, 436], "permittivity_that_each_adds": [1.31, 2.52], "other_optical_frequencies_cm-1": [89, 272, 448, 540], "highest_polar_longitudinal_frequency_cm-1": 598}, "measured": ["Measured on CoO (Fm-3m): electronic permittivity 5.3 (experimental column of Table I).", "Measured on CoO (Fm-3m): electronic permittivity 5.3 (295 K).", "Measured on CoO (Fm-3m): highest zone-centre phonon 335.2 cm⁻¹ (295 K, infrared reflectivity).", "Measured on CoO (Fm-3m): highest zone-centre phonon 336 cm⁻¹ (at room temperature, by infrared reflectivity, on a single crystal).", "Measured on CoO (B1, Fm-3m): refractive index 2.33 (at 589 nm).", "Measured on CoO (Fm-3m): refractive index 2.3 (at 589 nm).", "Measured on CoO (Fm-3m): static permittivity 14 (single crystal, 295 K, infrared reflectivity).", "Measured on CoO (rock salt, Fm-3m): static permittivity 13 (298 K, independent of frequency).", "Measured on CoO (phase not stated): static permittivity 12.73 (110 K, neutron scattering).", "Measured on CoO (rock-salt, Fm-3m): zone-centre LO phonon 520 cm⁻¹ (neutron scattering).", "Measured on CoO (rock-salt, Fm-3m): zone-centre LO phonon 552 cm⁻¹ (298 K, IR reflectance)."], "structure": {"cell": {"a": 3.246, "c": 5.233}, "sites": [["Co", "2b", "1/3", "2/3", 0], ["O", "2b", "1/3", "2/3", 0.3799]], "relaxed_in": "r²SCAN+U (U = 2.3 eV on Co)", "starting_structure": "a calculated one from the Materials Project"}, "ground_state": {"method": "r²SCAN+U", "program": "dft", "energy_above_hull_meV_per_atom": 0, "magnetic_order": "antiferromagnetic"}, "notes_on_the_results": {"notes": ["Of the 3.83 that the ions add to the mean permittivity, 2.52 comes from the vibration at 436 cm⁻¹ (kinetic energy 79% O and 21% Co) and 1.31 from that at 424 cm⁻¹ (79% O and 21% Co). The polar vibrations' mean frequency, weighted by what each adds and taken over inverse squares, is 432 cm⁻¹.", "The lowest optical vibration's kinetic energy is 82% Co and 18% O, and the highest one's 98% O.", "Where the gap without exact exchange is narrow or closed, as it is here, HSE06's electronic permittivity can be far off.", "For comparison, the crystal was relaxed again and calculated wholly in PBEsol, with a U of 3.32 eV on Co. Its volume there is 2.2% smaller. That gives a mean electronic permittivity of 5.79 and a static one of 9.69, with the lowest vibration at 83 cm⁻¹. That relaxation, and any run in PBEsol with phonons or Berry phases, count in this record's times, but not in its values.", "The remaining notes are on the crystal's structure and ground state.", "The lowest calculated mixture of competing phases rests on the fitted energy of Co, with which that metal's compounds are usually off by 0.1 eV for each of its atoms, and seldom by over 0.3. Alloys and other metal-rich compounds of Co are left out in r²SCAN+U, and one of them might lower the mixture."]}, "run_times": {"this_property": ["r²SCAN+U finite-difference Γ-point phonons with their ground state (16 atoms, 120 k-points, spin-polarised): 22 min on 16 vCPUs (AMD EPYC).", "r²SCAN+U single point with Berry-phase polarisation, 13 runs (16 atoms, 294 k-points, spin-polarised): 86 s to 4.7 min each on 16 vCPUs (AMD EPYC), summing to 49 min.", "HSE06 single point (16 atoms, 48 k-points, spin-polarised): 4.3 min on 16 vCPUs (AMD EPYC).", "HSE06 DFPT permittivity and Born charges with their ground state (16 atoms, 48 k-points, 192-point k-mesh for the field's response in a reduced basis, 18-point k-mesh for the exact exchange in that response, spin-polarised): 84 min on 32 vCPUs (AMD EPYC).", "PBEsol+U single point, 6 runs (16 atoms, spin-polarised): from 12 s (48 k-points) to 38 s (256 k-points) on 4 vCPUs (AMD EPYC), summing to 2.0 min.", "PBEsol+U search for the lowest filling of the orbitals, 2 runs (16 atoms, 3×3×3 k-mesh, spin-polarised, light settings): 19 to 57 s each on 4 vCPUs (AMD EPYC).", "PBEsol+U relaxation (16 atoms, 96 k-points, spin-polarised, 6 steps): 16 s on 16 vCPUs (AMD EPYC).", "PBEsol+U single point with band energies (16 atoms, 200 k-points, bands at 142 k-points, spin-polarised): 28 s on 16 vCPUs (AMD EPYC).", "PBEsol+U single point with band energies (16 atoms, 200 k-points, bands at 4 k-points, spin-polarised): 42 s on 4 vCPUs (AMD EPYC).", "PBEsol+U DFPT Γ-point phonons, permittivity and Born charges with their ground state (16 atoms, 120 k-points, 480-point k-mesh for the field's response in a reduced basis, spin-polarised): 25 min on 16 vCPUs (AMD EPYC).", "Together these used 72 vCPU-hours."]}}